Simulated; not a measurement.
{"formula": "TiVAs2", "space_group": "P-3m1", "property": "altermagnetism and spin splitting", "method": {"name": "r²SCAN", "program": "dft", "known_error": "Its classing of a given order agreed with a second analysis for all 137 antiferromagnets in our tests, so it is as sure as the calculated order and structure."}, "notes": ["The remaining notes are on the crystal's structure and ground state.", "A non-collinear magnetic order, of which none was calculated, may be lower.", "r²SCAN can give a metal moments that are too large, or that the real one lacks, and can choose the wrong order."], "caution": "The crystal's structure or ground state is in some doubt; see the notes after the results.", "structure": {"cell": {"a": 3.62, "c": 6.082}, "sites": [["Ti", "1a", 0, 0, 0], ["V", "1b", 0, 0, 0.5], ["As", "2d", "1/3", "2/3", 0.2526]], "relaxed_in": "r²SCAN", "starting_structure": "a calculated one from the Materials Project"}, "values": {"is_altermagnet": false, "largest_spin_moment_within_a_sphere_μB": 1.85}, "ground_state": {"method": "r²SCAN", "program": "dft", "energy_above_hull_meV_per_atom": 6, "magnetic_order": "antiferromagnetic"}, "notes_on_the_results": {"notes": ["In the calculated order, spins are opposed in 2/3 of the V–V pairs at 3.62 Å. The real crystal's pattern can be another.", "It isn't an altermagnet, since a translation takes one spin's atoms to the other's, which makes the two spins' bands the same at every k-point. None of the orders that were searched is one.", "The remaining notes are on the crystal's structure and ground state.", "In its magnetic order, a distortion strains the crystal by up to 0.2% and shifts atoms by up to 0.04 Å, which is averaged out in the structure that is given."]}}